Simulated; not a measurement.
{"about": "The threshold displacement energy is the least kinetic energy that one atom of a crystal has to be given for a defect to be left behind. It decides which ions and electrons damage the crystal in plasma etching, ion implantation and electron microscopy, and it depends strongly on the direction of the kick. This record gathers one atom's thresholds in all the directions that were calculated, each of which has a record of its own. Simulators of implantation and radiation damage take the mean over directions. The damage may be among any of the crystal's elements, and not only the struck one.", "case": "Al, bonded to 4 Sb, in AlSb (zinc blende structure)", "method": "Born–Oppenheimer molecular dynamics in r²SCAN, in VASP (plane waves to 300 eV, the PAW files Al, Sb, one mean-value k-point, no spin, and Gaussian smearing of 0.1 eV), in a cell of 144 atoms at the lattice constants of r²SCAN. One atom of the relaxed crystal is given the kick, and our own velocity Verlet integrator moves the atoms on VASP's forces. Friction on the half of the atoms that lie farthest from the kick stands in for the rest of the crystal. A trajectory ends once every atom is back on a site of its own element, though not necessarily its first one, or once the damage has stopped changing. What is left is then relaxed, and counts as damage if an atom is still out of place and the cell lies over 0.5 eV above the perfect one. The kick is raised in strides of 20%, or more while no atom gets far, and the first stride that leaves damage is halved. Where an atom first went over 1.8 bonds and came back, at under two thirds of the threshold, the kicks 9.5% on either side are tried too.", "limits": "The nuclei are classical and start at rest, with no thermal or zero-point motion, which would blur the threshold. The electrons stay in their lowest state without spin, so excited states and doping play no part. The cell as a whole is neutral, though a vacancy and an interstitial in it can take opposite charges. Damage counts as lasting if it's still there at the end, however small the barrier to its healing, so much of it may not survive at room temperature. A stronger kick doesn't always leave more damage, and a narrow window of damage can be missed between the kicks that were tried, or below them.", "tests_of_the_method": "The cell's size, the friction and the rules for ending a trajectory were tested without DFT, on 180 thresholds in eight classical models of Si, diamond, SiC, GaN, CdTe, quartz and MgO, against longer runs in cells of about 4,000 atoms with no friction, and with the damage relaxed in both. Of the thresholds for any damage, 60% were the same and 86% within 20%, but 8% differed by over a factor of 1.5, and those for a vacancy and an interstitial did about as well. In the same models a search in steps of 9.5% found a lower window of damage in a tenth of the cases, a median 30% lower. The PAW files' errors at short range are from two free atoms' energy in r²SCAN, in VASP at 400 eV, less that with all electrons, in PySCF. Of 24 relaxed vacancy–interstitial pairs that were drawn at random (in Al2O3, AlN, GaAs, Ge, MgO, Si3N4, SiC, SiGe, SiO2), and run for 0.5 ps at about 250 K, 24 lasted. ", "lab_check": "In tetrahedral semiconductors this method passed its check against measurements. It sets r²SCAN's least threshold for a vacancy and an interstitial, over 10 to 16 directions, against one study's least threshold for each atom, as measured by irradiation with electrons: Si in Si, 10.4 against 12.9 eV (−19%, Loferski and Rappaport, Phys. Rev. 111, 432 (1958)); Ge in Ge, 9.52 against 14.5 eV (−34%, Loferski and Rappaport, Phys. Rev. 111, 432 (1958)); C in diamond, 31.1 against 35 eV (−11%, Phys. Rev. B 14, 3690 (1976)); C in SiC (3C), 18 against 21 eV (−14%, Limoge, C. R. Physique 9, 370 (2008)); As in GaAs, 10.4 against 10 eV (+4%, Barry et al., IEEE Trans. Nucl. Sci. 37, 1726 (1990)); P in InP, 10.4 against 8 eV (+30%, Massarani and Bourgoin, Phys. Rev. B 34, 2470 (1986)); Ga in GaN, 23.7 against 19 eV (+25%, IEEE Trans. Nucl. Sci. (2002)). The median error is 19%, against a pass mark of 25%. Of the 13 pairs whose measured values differ by a factor of 1.5 or more, 11 are in the right order, against a mark of 80%, and the error in their log ratios is 32% of those ratios' size, against a mark of 50%. Our rule for an empty site was changed after InP's first results had been seen. That is 7 of the 14 atoms that were planned, and the rest were left out for their cost and their little use in chips. Indium in InP wasn't among them, as its two measurements disagree (3 to 4 eV, and 6.7), but our 10.4 eV is at least 55% over both, and with 6.7 the pairs' order would just miss its mark. Our damage may be among any element and has to last only a picosecond or less, whereas a measurement is put down to one element, and sees only defects that last far longer.", "crystal_in_r²SCAN": {"name": "AlSb (zinc blende structure)", "axes_in_which_directions_are_indexed_Å": {"a": [6.181, 0.0, 0.0], "b": [0.0, 6.181, 0.0], "c": [0.0, 0.0, 6.181]}, "volume_per_atom_Å³": 29.52, "masses_Da": {"Al": 26.98, "Sb": 121.76}, "shortest_distance_between_the_supercell's_images_Å": 18.0, "the_struck_atom's_bonds_Å": {"Sb": [2.68, 2.68, 2.68, 2.68]}, "the_struck_atom's_Bader_charge": 1.7, "mean_Bader_charges": {"Al": 1.7, "Sb": -1.7}}, "threshold_in_r²SCAN_for_any_lasting_damage": {"least_found": {"eV": 7.24, "direction": "random direction 4, along [0.34 0.92 −1], 49° from pointing at a bonded neighbour"}, "mean_over_random_directions": {"eV": 13.2, "standard_error_eV": 2.1, "standard_error_as_percent": 16, "directions": 6}}, "threshold_in_r²SCAN_for_a_vacancy_and_an_interstitial": {"least_found": {"eV": 7.24, "direction": "random direction 4, along [0.34 0.92 −1], 49° from pointing at a bonded neighbour"}, "mean_over_random_directions": {"eV": 13.4, "standard_error_eV": 2.1, "standard_error_as_percent": 16, "directions": 6}}, "by_direction_in_r²SCAN": [{"direction": "about 3° off [1 0 0], 53° from pointing at a bonded neighbour", "unit_vector": [0.999, 0.008, -0.052], "for_any_lasting_damage_eV": 13.7, "for_a_vacancy_and_an_interstitial_eV": 13.7}, {"direction": "about 3° off [1 1 1], 3° from pointing at a bonded neighbour", "unit_vector": [0.612, 0.579, 0.538], "for_any_lasting_damage_eV": 12.5, "for_a_vacancy_and_an_interstitial_eV": 12.5}, {"direction": "about 3° off [−1 −1 −1], 68° from pointing at a bonded neighbour", "unit_vector": [-0.579, -0.539, -0.612], "for_any_lasting_damage_eV": 23.7, "for_a_vacancy_and_an_interstitial_eV": 23.7, "doubts": ["Some of these results are doubtful; see the notes after them."], "notes_on_the_results": {"doubts": ["At 24.8 eV the interstitial went so far that it ends nearer a periodic image of its vacancy than the vacancy itself."]}}, {"direction": "about 3° off [1 1 0], 38° from pointing at a bonded neighbour", "unit_vector": [0.698, 0.714, -0.051], "for_any_lasting_damage_eV": 11.4, "for_a_vacancy_and_an_interstitial_eV": 23.7, "notes_on_the_results": {"doubts": ["The damage at 11.9 eV lies in a narrow window, since the next stronger kick that was tried, 14.3 eV, left none."]}}, {"direction": "random direction 1, along [−1 1 0.2], 43° from pointing at a bonded neighbour", "unit_vector": [-0.699, 0.702, 0.137], "for_any_lasting_damage_eV": 9.52, "for_a_vacancy_and_an_interstitial_eV": 9.52}, {"direction": "random direction 2, along [−1 0.15 0.55], 46° from pointing at a bonded neighbour", "unit_vector": [-0.869, 0.134, 0.476], "for_any_lasting_damage_eV": 19.7, "for_a_vacancy_and_an_interstitial_eV": 19.7}, {"direction": "random direction 3, along [−1 −0.72 0.65], 11° from pointing at a bonded neighbour", "unit_vector": [-0.719, -0.515, 0.467], "for_any_lasting_damage_eV": 18.0, "for_a_vacancy_and_an_interstitial_eV": 18.0}, {"direction": "random direction 4, along [0.34 0.92 −1], 49° from pointing at a bonded neighbour", "unit_vector": [0.245, 0.656, -0.714], "for_any_lasting_damage_eV": 7.24, "for_a_vacancy_and_an_interstitial_eV": 7.24}, {"direction": "random direction 5, along [0.27 −0.77 1], 48° from pointing at a bonded neighbour", "unit_vector": [0.209, -0.595, 0.777], "for_any_lasting_damage_eV": 9.52, "for_a_vacancy_and_an_interstitial_eV": 9.52}, {"direction": "random direction 6, along [1 1 0.17], 28° from pointing at a bonded neighbour", "unit_vector": [0.7, 0.704, 0.12], "for_any_lasting_damage_eV": 15.0, "for_a_vacancy_and_an_interstitial_eV": 16.4}], "structures": {"about": "Lengths are in Å, positions are Cartesian, and atoms are counted from 0.", "primitive_cell": {"symbols": ["Al", "Sb"], "cell": [[0.0, 3.0907, 3.0907], [3.0907, 0.0, 3.0907], [3.0907, 3.0907, 0.0]], "positions": [[0.0, 0.0, 0.0], [1.5453, 1.5453, 1.5453]]}, "struck_atom_of_the_primitive_cell": 0, "supercell_in_primitive_vectors": [[-5, 2, 2], [-2, 5, -1], [2, 1, -5]], "struck_atom_of_the_supercell": {"number": 0, "starts_at": [15.453, -12.363, -3.091]}}, "run_times": ["a leg of a r²SCAN trajectory in VASP, 133 runs (144 atoms): 162 to 3,870 s each on 32 vCPUs (AMD EPYC, Intel Xeon).", "r²SCAN relaxation after a trajectory, in VASP, 16 runs (144 atoms): 322 to 892 s each on 32 vCPUs (AMD EPYC, Intel Xeon)."]}